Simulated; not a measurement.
{"formula": "Pd2TaAl", "space_group": "P4/mmm", "property": "Bader charges", "method": {"name": "r²SCAN, with Bader's analysis of the density", "program": "our DFT code", "known_error": "In our tests on over 100 crystals, our DFT code's and VASP's mean charges of an element differed by 0.01 e in the median, and by about 0.3 e at most, in perchlorates, where our DFT code's match a calculation with all the electrons."}, "notes": ["A Bader charge is not an oxidation state: in a salt it's usually smaller, and in an alloy it also counts how the atoms share the space.", "Our own script averages the atoms' charges, and gives any maximum of the density on a bond between two like atoms of a non-metal or metalloid to those atoms.", "Electrons between the atoms, as in an electride, count as an atom's unless the density has a maximum there.", "The values leave out spin–orbit coupling."], "values": {"mean_charges_e": {"Pd": -1.42, "Ta": 0.96, "Al": 1.88}, "mean_basin_volumes_Å3": {"Pd": 19.5, "Ta": 15.2, "Al": 6.0}}, "structure": {"cell": {"a": 2.886, "c": 7.234}, "sites": [["Pd", "2g", 0, 0, 0.2779], ["Ta", "1c", 0.5, 0.5, 0], ["Al", "1d", 0.5, 0.5, 0.5]], "relaxed_in": "r²SCAN", "starting_structure": "a calculated one from the Alexandria database"}, "ground_state": {"method": "r²SCAN", "program": "our DFT code", "energy_above_hull_meV_per_atom": 64, "magnetic_order": "none"}, "run_times": {"this_property": ["Our DFT code, r²SCAN single point with Bader charges (4 atoms, 3,468 k-points): 17 s on 4 vCPUs (AMD EPYC)."]}}